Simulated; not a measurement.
{"formula": "Cs4KBr5", "space_group": "I4/mmm", "property": "band gap", "method": {"name": "HSE06, without phonons or spin–orbit coupling, but for the values that name the coupling", "program": "dft"}, "notes": ["The change that spin–orbit coupling makes to the gap is from HSE06 made self-consistent with it."], "values": {"band_gap_eV": 5.46, "gap_type": "direct", "valence_top_at": "Γ", "conduction_bottom_at": "Γ", "least_direct_gap_eV": 5.46, "band_gap_with_spin_orbit_eV": 5.29, "least_direct_gap_with_spin_orbit_eV": 5.29}, "structure": {"cell": {"a": 5.04, "c": 35.423}, "sites": [["Cs", "4e", 0, 0, 0.1976], ["Cs", "4e", 0, 0, 0.4014], ["K", "2a", 0, 0, 0], ["Br", "2b", 0, 0, 0.5], ["Br", "4e", 0, 0, 0.0939], ["Br", "4e", 0, 0, 0.2994]], "relaxed_in": "r²SCAN+rVV10", "starting_structure": "a calculated one from the Alexandria database"}, "ground_state": {"method": "r²SCAN+rVV10", "program": "dft", "energy_above_hull_meV_per_atom": 51, "band_gap_eV": 4.78, "magnetic_order": "none"}, "notes_on_the_results": {"on_the_method": {"known_error": "In our tests on ten ionic halides to which it gave 4 to 6 eV, HSE06 was 1.1 to 2.6 eV narrower than the measured band gap."}}, "run_times": {"this_property": ["HSE06 single point with band energies (10 atoms, 25 k-points, bands at 4 k-points): 17 s on 16 vCPUs (Intel Xeon).", "r²SCAN+SOC single point with band energies (10 atoms, 25 k-points, with a search for the band edges over many further k-points): 9 s on 16 vCPUs (Intel Xeon).", "HSE06+SOC single point (10 atoms, 25 k-points): 80 s on 16 vCPUs (Intel Xeon).", "r²SCAN single point, 2 runs (10 atoms): 9 s (25 k-points) and 14 s (128 k-points) on 4 vCPUs (Intel Xeon).", "r²SCAN single point with band energies, 2 runs (10 atoms, 25 k-points): 13 s (bands at 8 k-points) and 15 s (bands at 29 k-points) on 4 vCPUs (Intel Xeon).", "Together these used 32 vCPU-minutes."]}}